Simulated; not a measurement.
{"formula": "TiTaO4", "space_group": "Cmm2", "property": "Bader charges", "method": {"name": "r²SCAN+U (U = 1.4 eV on Ti), with Bader's analysis of the density", "program": "our DFT code", "known_error": "In our tests on over 100 crystals, our DFT code's and VASP's mean charges of an element differed by 0.01 e in the median, and by about 0.3 e at most, in perchlorates, where our DFT code's match a calculation with all the electrons."}, "notes": ["A Bader charge is not an oxidation state: in a salt it's usually smaller, and in an alloy it also counts how the atoms share the space.", "Our own script averages the atoms' charges, and gives any maximum of the density on a bond between two like atoms of a non-metal or metalloid to those atoms.", "The values leave out spin–orbit coupling.", "The remaining notes are on the crystal's structure and ground state.", "r²SCAN+U can choose the wrong magnetic order, or give one to a crystal that really has none.", "A U can give moments to a compound with one d electron that really has none, as it does the metal SrVO₃, and VO₂, whose ions really pair."], "caution": "The crystal's structure or ground state is in some doubt; see the notes after the results.", "structure": {"cell": {"a": 6.649, "b": 6.706, "c": 9.225}, "sites": [["Ti", "2a", 0, 0, 0], ["Ti", "2a", 0, 0, 0.3238], ["Ti", "2b", 0, 0.5, 0.4941], ["Ta", "2a", 0, 0, 0.6552], ["Ta", "2b", 0, 0.5, 0.1708], ["Ta", "2b", 0, 0.5, 0.8311], ["O", "4d", 0.1999, 0, 0.8224], ["O", "4d", 0.2003, 0, 0.5033], ["O", "4d", 0.2051, 0, 0.1549], ["O", "4e", 0, 0.2991, 0.3221], ["O", "4e", 0, 0.2977, 0.6703], ["O", "4e", 0, 0.3103, 0.9923]], "relaxed_in": "r²SCAN+U (U = 1.4 eV on Ti)", "starting_structure": "a guess, made by putting other elements into another crystal's structure, and relaxing or resizing it with learned potentials"}, "values": {"mean_charges_e": {"Ti": 2.12, "Ta": 3.04, "O": -1.29}, "mean_basin_volumes_Å3": {"Ti": 8.2, "Ta": 9.0, "O": 12.8}}, "ground_state": {"method": "r²SCAN+U", "program": "our DFT code", "energy_above_hull_meV_per_atom": 9, "magnetic_order": "antiferromagnetic", "kind_of_order_is_decided_in_this_method": false}, "notes_on_the_results": {"notes": ["The remaining notes are on the crystal's structure and ground state.", "The crystal lies 9 meV per atom above another structure of this formula, one from the Materials Project in space group I4_1md.", "The magnetic order is undecided, since the lowest states are too close to rank with confidence.", "The gap depends on the order: in r²SCAN+U and on the same k-points, another state, with a net moment of 1.0 μB per formula unit, has a gap that is 0.29 eV narrower."]}, "run_times": {"this_property": ["Our DFT code, r²SCAN+U single point with Bader charges (36 atoms, 128 k-points, spin-polarised): 2.5 min on 16 vCPUs (AMD EPYC)."]}}